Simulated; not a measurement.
{"material": "Ir(001) on HfGeO₄(112) (scheelite structure)", "family": "metal films on oxides and halides", "design": {"metal": "Ir(001)", "substrate": "HfGeO4(112)"}, "interface": "Ir(001) on HfGeO₄(112) (scheelite structure)", "metal_structure": "fcc", "model": "A clean film on a clean face, at 0 K. It is strained to a common cell with at least six of its atoms to a layer, and never to a smaller one or a multiple of that, even where the two lattices match, so it usually meets the face at many different sites. The work of adhesion is the work to part them, or twice the metal's surface energy if that is less. The contact angle follows from it by the Young–Dupré equation.", "method": "r²SCAN+rVV10 with PAW at 450 eV, in the DFT code. The learned potential PET-MAD searched for the face's reconstruction and the film's placing, and DFT relaxed the lowest that it found, with the ceramic's lower half held and the film's outer layers rigid. There is no dipole correction. Each material's crystal and surface energy, and an insulator's band edges, were calculated once beforehand, and aren't among this design's timed runs.", "check_against_measurements": {"summary": "The work of adhesion was compared with published wetting, mostly read at second hand (Harding 1970, Ogino 1973, Li 1992, Gladkikh 2015, and others). Nearly all is of liquid drops, whose works were divided by 0.78, the median ratio of the liquids' measured tensions to the calculated surface energies. On 46 pairs, changes were 0.73 J/m² off, against 0.84 for predicting none, but changes of substrate alone were no better than predicting none, and Fe, Co and Ni on silica came out about 1 J/m² too low. So the least change is supported only for a change of metal. A single contact angle, fitted to all pairs, does better, at 0.60. Pairs that reacted in the laboratory were left out, though some are allowed here, such as Ti on MgO. The angle was not scored, and the height and the barrier are unchecked. Three pairs that were found later, on Y₂O₃ and BaTiO₃, were missed by 0.4 to 0.6 J/m², and leave those figures nearly as they are. Only 16 of the listed crystals were compared, so the rest are unchecked, as are films of Sb, Bi and compounds.", "properties": {"work of adhesion": {"bar": "missed, with an error in a change of 0.73 J/m² where at most 0.45 was allowed, and 73% of signs right where 80% were needed", "least_change_taken_as_resolved": "0.8 J/m²"}}, "failed": {"a work of adhesion's change between two substrates": "an error in a change of 0.68 J/m², against a bar of 0.45 and 0.60 for predicting no change"}}, "work_of_adhesion_J_per_m2": 2.22, "work_to_part_J_per_m2": 2.22, "work_to_part_before_sides_relax_J_per_m2": 3.28, "work_to_part_by_PET_MAD_J_per_m2": 1.39, "given_back_as_sides_relax_J_per_m2": {"film": 0.18, "ceramic": 0.88}, "contact_angle_degrees": 112, "metal_surface_energy_J_per_m2": 3.55, "ceramic_surface_energy_mean_of_both_faces_J_per_m2": 1.83, "first_layer_above_highest_ceramic_atom_angstrom": 1.38, "first_layer_to_nearest_ceramic_atom": {"Ir–O": {"least_angstrom": 2.03, "mean_angstrom": 2.35, "film_atoms": 17, "film_atoms_near_the_least": 12, "near_means_within_angstrom": 0.35}, "Ir–Ge": {"least_angstrom": 2.46, "mean_angstrom": 3.33, "film_atoms": 17, "film_atoms_near_the_least": 3, "near_means_within_angstrom": 0.35}, "Ir–Hf": {"least_angstrom": 2.88, "mean_angstrom": 3.36, "film_atoms": 17, "film_atoms_near_the_least": 7, "near_means_within_angstrom": 0.35}}, "in_the_top_angstrom_of_a_cell_of_the_bare_face": "5 O", "area_angstrom2": 128.7, "film_principal_strains": [0.0506, -0.0197], "angle_as_laid_between_film_shortest_in_plane_bond_and_face_shortest_repeat_degrees": 25.1, "k_mesh": [4, 2, 1], "electron_barrier_with_HSE06_edges_eV": 3.02, "ceramic_HSE06_gap_on_its_mesh_eV": 6.27, "barrier_range_over_the_middle_atoms_eV": 0.83, "barrier_definition": "The bulk's HSE06 conduction edge, lined up on the electrostatic potential at the slab's middle atoms, less the slab's r²SCAN+rVV10 Fermi level. The range is the span of those atoms' line-ups. That span is between single sites of a thin, relaxed slab, and isn't the mean's error. In 173 test designs the innermost atoms alone moved the mean by at most about 0.25 eV.", "bulk_HSE06_and_r2SCAN_edges_seconds_on_16_CPUs": 67, "crystals": ["HfGeO₄ is indexed in I41/a, with a = 4.846 Å, c = 10.479 Å, as DFT relaxed it. It started from the Crystallography Open Database's entry 1001684, which PET-MAD relaxed first."], "structure_relaxed_by_PET_MAD": {"cell_angstrom": [[0.0, 6.26, 0.0], [-20.558, 0.0, 0.0], [0.0, 0.0, 26.341]], "elements": ["O", "O", "O", "O", "O", "O", "O", "O", "O", "O", "O", "O", "Ge", "Ge", "Ge", "Ge", "Ge", "Ge", "Hf", "Hf", "Hf", "Hf", "Hf", "Hf", "O", "O", "O", "O", "O", "O", "O", "O", "O", "O", "O", "O", "O", "O", "O", "O", "O", "O", "O", "O", "O", "O", "O", "O", "Ge", "Ge", "Ge", "Hf", "Hf", "Hf", "Hf", "Hf", "Hf", "Ge", "Ge", "Ge", "O", "O", "O", "O", "O", "O", "O", "O", "O", "O", "O", "O", "O", "O", "O", "O", "O", "O", "O", "O", "O", "O", "O", "O", "Ge", "Ge", "Ge", "Hf", "Hf", "Hf", "Ge", "Ge", "Ge", "Hf", "Hf", "Hf", "O", "O", "O", "O", "O", "O", "O", "O", "O", "O", "O", "O", "Ir", "Ir", "Ir", "Ir", "Ir", "Ir", "Ir", "Ir", "Ir", "Ir", "Ir", "Ir", "Ir", "Ir", "Ir", "Ir", "Ir", "Ir", "Ir", "Ir", "Ir", "Ir", "Ir", "Ir", "Ir", "Ir", "Ir", "Ir", "Ir", "Ir", "Ir", "Ir", "Ir", "Ir", "Ir", "Ir", "Ir", "Ir", "Ir", "Ir", "Ir", "Ir", "Ir", "Ir", "Ir", "Ir", "Ir", "Ir", "Ir", "Ir", "Ir", "Ir", "Ir", "Ir", "Ir", "Ir", "Ir", "Ir", "Ir", "Ir", "Ir", "Ir", "Ir", "Ir", "Ir", "Ir", "Ir", "Ir"], "positions_angstrom": [[-4.477, 1.032, 5.5], [-11.33, 1.032, 5.5], [-18.183, 1.032, 5.5], [-1.642, 1.244, 5.956], [-8.495, 1.244, 5.956], [-15.348, 1.244, 5.956], [-0.134, 5.276, 5.787], [-6.986, 5.276, 5.787], [-13.839, 5.276, 5.787], [-3.188, 4.79, 6.148], [-10.04, 4.79, 6.148], [-16.893, 4.79, 6.148], [-1.65, 5.703, 6.524], [-8.503, 5.703, 6.524], [-15.356, 5.703, 6.524], [-0.171, 2.356, 6.681], [-7.024, 2.356, 6.681], [-13.876, 2.356, 6.681], [-5.12, 5.726, 6.543], [-11.973, 5.726, 6.543], [-18.826, 5.726, 6.543], [-3.523, 2.41, 6.601], [-10.375, 2.41, 6.601], [-17.228, 2.41, 6.601], [-5.503, 3.296, 6.473], [-12.356, 3.296, 6.473], [-19.208, 3.296, 6.473], [-1.54, 3.198, 7.36], [-8.393, 3.198, 7.36], [-15.246, 3.198, 7.36], [-6.332, 0.994, 7.523], [-13.184, 0.994, 7.523], [-20.037, 0.994, 7.523], [-3.671, 0.706, 7.761], [-10.524, 0.706, 7.761], [-17.377, 0.706, 7.761], [-1.395, 5.583, 8.318], [-8.248, 5.583, 8.318], [-15.101, 5.583, 8.318], [-5.445, 5.3, 8.663], [-12.298, 5.3, 8.663], [-19.151, 5.3, 8.663], [-3.692, 3.206, 8.645], [-10.545, 3.206, 8.645], [-17.398, 3.206, 8.645], [-6.65, 2.865, 9.286], [-13.502, 2.865, 9.286], [-20.355, 2.865, 9.286], [-5.14, 3.764, 9.482], [-11.992, 3.764, 9.482], [-18.845, 3.764, 9.482], [-1.713, 3.764, 9.482], [-8.566, 3.764, 9.482], [-15.419, 3.764, 9.482], [0.0, 0.634, 9.482], [-6.853, 0.634, 9.482], [-13.706, 0.634, 9.482], [-3.426, 0.634, 9.482], [-10.279, 0.634, 9.482], [-17.132, 0.634, 9.482], [-1.913, 1.554, 9.659], [-8.766, 1.559, 9.671], [-15.624, 1.572, 9.688], [-4.92, 1.157, 10.298], [-11.799, 1.148, 10.252], [-18.628, 1.151, 10.278], [-3.1, 5.334, 10.269], [-9.936, 5.331, 10.231], [-16.773, 5.349, 10.303], [-0.34, 5.097, 10.6], [-7.165, 5.132, 10.611], [-14.017, 5.108, 10.637], [-4.864, 3.676, 11.234], [-11.596, 3.614, 11.216], [-18.464, 3.626, 11.209], [-2.146, 3.374, 11.544], [-8.879, 3.438, 11.564], [-15.764, 3.438, 11.68], [-0.252, 1.209, 11.68], [-7.053, 1.344, 11.712], [-13.926, 1.358, 11.758], [-3.177, 0.954, 12.259], [-10.024, 0.995, 12.141], [-16.865, 0.932, 12.288], [-1.675, 1.943, 12.567], [-8.532, 1.958, 12.57], [-15.394, 1.953, 12.736], [-3.381, 4.984, 12.294], [-10.147, 5.056, 12.276], [-17.062, 4.969, 12.356], [0.015, 5.045, 12.32], [-6.766, 5.0, 12.314], [-13.595, 4.999, 12.352], [-5.128, 1.864, 12.37], [-11.998, 1.826, 12.31], [-18.866, 1.823, 12.311], [-5.282, 5.911, 12.65], [-12.085, 5.908, 12.512], [-18.995, 5.863, 12.587], [-1.512, 5.433, 13.157], [-8.229, 5.593, 13.118], [-15.026, 5.524, 13.28], [-6.55, 3.43, 13.133], [-13.11, 3.485, 13.184], [0.222, 3.39, 12.919], [-3.911, 3.329, 13.58], [-10.246, 3.613, 13.765], [-17.895, 3.172, 13.646], [-3.181, 8.277, 15.153], [-1.998, 5.73, 15.184], [-0.626, 8.905, 14.701], [-5.583, 7.164, 15.212], [-4.39, 10.83, 15.231], [-9.186, 8.498, 14.943], [-8.041, 6.025, 15.154], [-6.802, 9.69, 15.185], [-11.669, 7.47, 15.231], [-10.555, 5.018, 15.206], [-15.288, 8.871, 15.174], [-14.093, 6.395, 15.159], [-12.894, 10.02, 15.222], [-17.736, 7.85, 15.188], [-16.546, 5.296, 15.258], [-20.086, 6.668, 15.262], [-18.941, 10.45, 15.215], [-2.574, 10.103, 17.056], [-1.406, 7.584, 16.969], [-0.152, 4.844, 17.014], [-5.026, 8.924, 17.07], [-3.761, 6.368, 17.005], [-8.626, 10.415, 17.02], [-7.475, 7.853, 16.977], [-6.211, 5.252, 17.02], [-11.046, 9.296, 17.03], [-9.833, 6.724, 17.03], [-14.674, 10.734, 17.026], [-13.486, 8.146, 17.024], [-12.3, 5.604, 17.042], [-17.084, 9.686, 17.062], [-15.912, 7.134, 17.075], [-19.549, 8.614, 17.066], [-18.289, 6.022, 17.02], [-3.202, 8.218, 18.924], [-1.993, 5.641, 18.924], [-0.784, 9.323, 18.924], [-5.621, 7.114, 18.924], [-4.412, 10.796, 18.924], [-9.249, 8.587, 18.924], [-8.04, 6.009, 18.924], [-6.83, 9.692, 18.924], [-11.668, 7.482, 18.924], [-10.458, 4.904, 18.924], [-15.296, 8.955, 18.924], [-14.086, 6.377, 18.924], [-12.877, 10.06, 18.924], [-17.714, 7.85, 18.924], [-16.505, 5.272, 18.924], [-20.133, 6.746, 18.924], [-18.924, 10.428, 18.924], [-2.598, 10.06, 20.841], [-1.388, 7.482, 20.841], [-0.179, 4.904, 20.841], [-5.016, 8.955, 20.841], [-3.807, 6.377, 20.841], [-8.644, 10.428, 20.841], [-7.435, 7.85, 20.841], [-6.226, 5.272, 20.841], [-11.063, 9.323, 20.841], [-9.854, 6.745, 20.841], [-14.691, 10.796, 20.841], [-13.482, 8.218, 20.841], [-12.272, 5.641, 20.841], [-17.11, 9.691, 20.841], [-15.9, 7.114, 20.841], [-19.528, 8.587, 20.841], [-18.319, 6.009, 20.841]]}, "structure_relaxed_by_DFT": {"cell_angstrom": [[0.0, 6.26, 0.0], [-20.558, 0.0, 0.0], [0.0, 0.0, 26.341]], "elements": ["O", "O", "O", "O", "O", "O", "O", "O", "O", "O", "O", "O", "Ge", "Ge", "Ge", "Ge", "Ge", "Ge", "Hf", "Hf", "Hf", "Hf", "Hf", "Hf", "O", "O", "O", "O", "O", "O", "O", "O", "O", "O", "O", "O", "O", "O", "O", "O", "O", "O", "O", "O", "O", "O", "O", "O", "Ge", "Ge", "Ge", "Hf", "Hf", "Hf", "Hf", "Hf", "Hf", "Ge", "Ge", "Ge", "O", "O", "O", "O", "O", "O", "O", "O", "O", "O", "O", "O", "O", "O", "O", "O", "O", "O", "O", "O", "O", "O", "O", "O", "Ge", "Ge", "Ge", "Hf", "Hf", "Hf", "Ge", "Ge", "Ge", "Hf", "Hf", "Hf", "O", "O", "O", "O", "O", "O", "O", "O", "O", "O", "O", "O", "Ir", "Ir", "Ir", "Ir", "Ir", "Ir", "Ir", "Ir", "Ir", "Ir", "Ir", "Ir", "Ir", "Ir", "Ir", "Ir", "Ir", "Ir", "Ir", "Ir", "Ir", "Ir", "Ir", "Ir", "Ir", "Ir", "Ir", "Ir", "Ir", "Ir", "Ir", "Ir", "Ir", "Ir", "Ir", "Ir", "Ir", "Ir", "Ir", "Ir", "Ir", "Ir", "Ir", "Ir", "Ir", "Ir", "Ir", "Ir", "Ir", "Ir", "Ir", "Ir", "Ir", "Ir", "Ir", "Ir", "Ir", "Ir", "Ir", "Ir", "Ir", "Ir", "Ir", "Ir", "Ir", "Ir", "Ir", "Ir"], "positions_angstrom": [[-4.477, 1.032, 5.5], [-11.33, 1.032, 5.5], [-18.183, 1.032, 5.5], [-1.642, 1.244, 5.956], [-8.495, 1.244, 5.956], [-15.348, 1.244, 5.956], [-0.134, 5.276, 5.787], [-6.986, 5.276, 5.787], [-13.839, 5.276, 5.787], [-3.188, 4.79, 6.148], [-10.04, 4.79, 6.148], [-16.893, 4.79, 6.148], [-1.65, 5.703, 6.524], [-8.503, 5.703, 6.524], [-15.356, 5.703, 6.524], [-0.171, 2.356, 6.681], [-7.024, 2.356, 6.681], [-13.876, 2.356, 6.681], [-5.12, 5.726, 6.543], [-11.973, 5.726, 6.543], [-18.826, 5.726, 6.543], [-3.523, 2.41, 6.601], [-10.375, 2.41, 6.601], [-17.228, 2.41, 6.601], [-5.503, 3.296, 6.473], [-12.356, 3.296, 6.473], [-19.208, 3.296, 6.473], [-1.54, 3.198, 7.36], [-8.393, 3.198, 7.36], [-15.246, 3.198, 7.36], [-6.332, 0.994, 7.523], [-13.184, 0.994, 7.523], [-20.037, 0.994, 7.523], [-3.671, 0.706, 7.761], [-10.524, 0.706, 7.761], [-17.377, 0.706, 7.761], [-1.395, 5.583, 8.318], [-8.248, 5.583, 8.318], [-15.101, 5.583, 8.318], [-5.445, 5.3, 8.663], [-12.298, 5.3, 8.663], [-19.151, 5.3, 8.663], [-3.692, 3.206, 8.645], [-10.545, 3.206, 8.645], [-17.398, 3.206, 8.645], [-6.65, 2.865, 9.286], [-13.502, 2.865, 9.286], [-20.355, 2.865, 9.286], [-5.14, 3.764, 9.482], [-11.992, 3.764, 9.482], [-18.845, 3.764, 9.482], [-1.713, 3.764, 9.482], [-8.566, 3.764, 9.482], [-15.419, 3.764, 9.482], [0.0, 0.634, 9.482], [-6.853, 0.634, 9.482], [-13.706, 0.634, 9.482], [-3.426, 0.634, 9.482], [-10.279, 0.634, 9.482], [-17.132, 0.634, 9.482], [-1.913, 1.558, 9.638], [-8.763, 1.558, 9.639], [-15.624, 1.571, 9.661], [-4.921, 1.167, 10.268], [-11.799, 1.163, 10.22], [-18.632, 1.165, 10.247], [-3.093, 5.335, 10.259], [-9.934, 5.326, 10.206], [-16.783, 5.343, 10.286], [-0.332, 5.103, 10.586], [-7.167, 5.127, 10.582], [-14.023, 5.11, 10.611], [-4.843, 3.67, 11.218], [-11.584, 3.618, 11.201], [-18.489, 3.63, 11.205], [-2.117, 3.39, 11.551], [-8.883, 3.434, 11.543], [-15.776, 3.434, 11.639], [-0.253, 1.271, 11.675], [-7.061, 1.34, 11.693], [-13.927, 1.378, 11.729], [-3.175, 0.98, 12.223], [-10.018, 0.995, 12.079], [-16.863, 0.943, 12.235], [-1.679, 1.953, 12.593], [-8.536, 1.95, 12.55], [-15.398, 1.959, 12.684], [-3.373, 4.976, 12.299], [-10.158, 5.057, 12.252], [-17.072, 4.959, 12.362], [0.036, 5.03, 12.302], [-6.754, 5.0, 12.279], [-13.592, 5.022, 12.318], [-5.131, 1.86, 12.37], [-11.99, 1.836, 12.32], [-18.867, 1.818, 12.304], [-5.271, 5.908, 12.56], [-12.089, 5.926, 12.447], [-18.985, 5.871, 12.505], [-1.488, 5.501, 13.077], [-8.223, 5.584, 13.07], [-15.03, 5.567, 13.211], [-6.554, 3.424, 13.071], [-13.114, 3.503, 13.116], [0.257, 3.422, 13.005], [-3.927, 3.31, 13.556], [-10.254, 3.612, 13.712], [-17.877, 3.147, 13.584], [-3.216, 8.17, 15.078], [-1.991, 5.653, 15.102], [-0.72, 8.995, 14.755], [-5.618, 7.149, 15.167], [-4.43, 10.873, 15.13], [-9.204, 8.483, 14.904], [-8.051, 6.008, 15.084], [-6.798, 9.654, 15.106], [-11.684, 7.47, 15.149], [-10.558, 5.014, 15.142], [-15.274, 8.847, 15.08], [-14.082, 6.377, 15.107], [-12.894, 9.988, 15.139], [-17.704, 7.81, 15.109], [-16.523, 5.288, 15.169], [-20.091, 6.71, 15.186], [-18.902, 10.479, 15.109], [-2.576, 10.082, 16.934], [-1.416, 7.571, 16.888], [-0.136, 4.804, 16.898], [-5.029, 8.936, 16.966], [-3.763, 6.357, 16.921], [-8.626, 10.413, 16.922], [-7.478, 7.857, 16.894], [-6.22, 5.229, 16.929], [-11.05, 9.287, 16.93], [-9.839, 6.729, 16.934], [-14.674, 10.746, 16.932], [-13.486, 8.146, 16.94], [-12.306, 5.59, 16.946], [-17.09, 9.67, 16.946], [-15.916, 7.13, 16.988], [-19.543, 8.589, 16.964], [-18.286, 6.007, 16.931], [-3.201, 8.203, 18.833], [-1.992, 5.625, 18.833], [-0.783, 9.307, 18.833], [-5.62, 7.098, 18.833], [-4.41, 10.78, 18.833], [-9.248, 8.571, 18.833], [-8.039, 5.993, 18.833], [-6.829, 9.676, 18.833], [-11.666, 7.466, 18.833], [-10.457, 4.888, 18.833], [-15.294, 8.939, 18.833], [-14.085, 6.361, 18.833], [-12.876, 10.044, 18.833], [-17.713, 7.834, 18.833], [-16.504, 5.257, 18.833], [-20.132, 6.73, 18.833], [-18.922, 10.412, 18.833], [-2.597, 10.044, 20.75], [-1.387, 7.466, 20.75], [-0.178, 4.888, 20.75], [-5.015, 8.939, 20.75], [-3.806, 6.361, 20.75], [-8.643, 10.412, 20.75], [-7.434, 7.834, 20.75], [-6.224, 5.256, 20.75], [-11.062, 9.307, 20.75], [-9.852, 6.73, 20.75], [-14.69, 10.78, 20.75], [-13.48, 8.202, 20.75], [-12.271, 5.625, 20.75], [-17.108, 9.676, 20.75], [-15.899, 7.098, 20.75], [-19.527, 8.571, 20.75], [-18.318, 5.993, 20.75]]}, "notes_on_the_results": {"warnings": ["The ceramic's top, from which the height is taken, is at its highest O, and 0.25 Å above the bare face's. Of the atoms in its outer 1 Å, 3 of 15 O have risen by 0.11 to 0.25 Å, 3 of 3 Ge have risen by 0.27 to 0.40 Å and 8 of 15 O have sunk by 0.10 to 0.41 Å. The rest have kept their heights within 0.1 Å."]}, "run_times": ["search of a film's placings with PET-MAD (176 atoms): 131 s on 16 vCPUs (AMD EPYC).", "r²SCAN+rVV10 relaxation of a slab, 5 runs (68 to 176 atoms): 76 to 2,308 s each on 16 vCPUs (AMD EPYC, Intel Xeon).", "r²SCAN+rVV10 levels of a slab (176 atoms): 221 s on 16 vCPUs (AMD EPYC)."]}